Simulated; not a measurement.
{"formula": "NiCu", "space_group": "P4/mmm", "property": "plasma frequency and Fermi velocity", "method": {"name": "r²SCAN", "program": "The DFT code and BoltzTraP2 26.3.1", "known_error": "In our tests on 28 metals, its plasma frequencies missed the measured ones by 13% in the median and were mostly too high, most of all in the magnets Fe and FeSn, at 1.7 and 2.6 times the measured."}, "notes": ["BoltzTraP2 interpolated the bands from 735 irreducible k-points. The sums over the Fermi surface are at 300 K, without spin–orbit coupling. The plasma frequency is Drude's, unscreened. All electrons are taken to have one mean free path λ, which isn't calculated. Correlations that make electrons heavier are left out.", "These are the figures of the magnetic order that is given, and can change much with that order."], "caution": "The crystal's structure or ground state is in some doubt; see the notes after the results.", "structure": {"cell": {"a": 2.484, "c": 3.533}, "sites": [["Ni", "1a", 0, 0, 0], ["Cu", "1d", 0.5, 0.5, 0.5]], "relaxed_in": "r²SCAN", "starting_structure": "a calculated one from the Alexandria database"}, "values": {"plasma_frequency_eV": 6.41, "rms_fermi_velocity_1e5_m_per_s": 4.44, "resistivity_times_mean_free_path_1e-16_ohm_m2": 6.2, "lowest_plasma_frequency_eV": 6.17, "highest_plasma_frequency_eV": 6.53, "resistivity_times_mean_free_path_along_best_axis_1e-16_ohm_m2": 5.81, "resistivity_times_mean_free_path_along_worst_axis_1e-16_ohm_m2": 7.19, "spin_polarisation_of_current_percent": 15}, "ground_state": {"method": "r²SCAN", "program": "dft", "energy_above_hull_meV_per_atom": 80, "magnetic_order": "ferromagnetic"}, "notes_on_the_results": {"notes": ["The plasma frequency is 6.53 eV in the ab plane and 6.17 along c, with a root mean square of 6.41.", "The resistivity times λ is 5.81 × 10⁻¹⁶ Ω m² in the ab plane and 7.19 along c, with a harmonic mean of 6.20.", "The mean plasma frequency is 4.87 eV for the majority spin and 4.17 eV for the minority spin, which add in squares. In these sums the two spins have 0.19 and 0.68 states per eV and atom, with root-mean-square velocities of 7.15 and 3.28 × 10⁵ m/s. With one relaxation time, the current's spin polarisation is 15%, in favour of the majority spin.", "The remaining notes are on the crystal's structure and ground state.", "The crystal's relaxation began in space group Pm-3m with 2 atoms in the primitive cell, and didn't keep that symmetry.", "Another structure of this formula, one from the Materials Project in space group R-3m, lies 41 meV per atom below the crystal.", "DFT often gives a metal weak moments that the real one lacks, so this one's may not be real."]}, "run_times": {"this_property": ["r²SCAN single point with band energies, 3 runs (2 atoms, 9,386 k-points, spin-polarised): from 21 s (bands at 280 k-points) to 23 s (bands at 735 k-points) on 4 vCPUs (AMD EPYC), summing to 66 s.", "BoltzTraP2, band interpolation and Boltzmann transport, 2 runs (2 atoms, 10 bands): 22 s (280 irreducible k-points) and 31 s (735 irreducible k-points) on 4 vCPUs (Intel Xeon).", "Together these used 7.9 vCPU-minutes."]}}